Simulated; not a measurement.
{"formula": "CoGeTe", "space_group": "Pbca", "property": "point defect", "of": {"defect": "Te vacancy"}, "method": {"name": "HSE06 supercell at one k-point, with the atoms held where r²SCAN left them after a search in PBEsol, and corrected for its size", "program": "VASP 6.6.1, with our DFT code for the band gap and the permittivities, and pydefect 0.10.1 for the correction", "known_error": "Seven anion vacancies' levels were 0.5 eV from measured ones on average."}, "notes": ["Charges from +2 to −2 were calculated, in a supercell of 96 atoms whose images lie 12.4 Å apart. There, at one mean-value k-point, away from Γ, VASP relaxed 14 defect structures with PBEsol, and then, with r²SCAN, the best at each charge that the defect held. A relaxation stops, often at its first step in the second functional, once it is predicted to gain under 4 meV more in the first or 8 meV in the second, and that gain is counted. One that runs out of steps may have up to 50 meV left. The size correction (after Kumagai and Oba) uses a static permittivity of 31 to 33 by axis, from our DFT code's perturbation theory with r²SCAN. That functional gives this crystal a direct gap of only 0.34 eV, so the permittivity is a rough one, from a coarse k-mesh that avoids the points of high symmetry.", "VASP then ran HSE06 on three of the defect's structures and on the perfect cell, with the atoms held. Those are the states that were stable in r²SCAN or might become so, and the hybrid hasn't tested any other charge. The valence-band top is the perfect cell's highest level, moved by r²SCAN's step from its k-point to the true top, and the gap of 0.8 eV is HSE06's by our DFT code. These values leave out spin–orbit coupling, which hardly changes the ground state's gap."], "caution": "Some of these results are doubtful; see the notes after them.", "structure": {"cell": {"a": 6.168, "b": 6.208, "c": 11.128}, "sites": [["Co", "8c", 0, 0.1105, 0.1108], ["Ge", "8c", 0.1631, 0.2256, 0.9315], ["Te", "8c", 0.1184, 0.0093, 0.6755]], "relaxed_in": "r²SCAN", "starting_structure": "a calculated one from the Materials Project"}, "values": {"stable_charges": null, "transition_levels": null}, "ground_state": {"method": "r²SCAN", "program": "our DFT code", "energy_above_hull_meV_per_atom": 18, "magnetic_order": "none"}, "notes_on_the_results": {"notes": ["Its levels in HSE06 aren't settled, since not every run finished soundly.", "Counting from the valence-band top, the study from r²SCAN's energies, in the same gap, has (+1/0) at 0.29 eV.", "These further numbers aren't settled. HSE06 has only a state at a charge of +2, and so no level.", "The remaining notes are on the crystal's structure and ground state.", "The ground state's band edges weren't searched for again with spin–orbit coupling, so its gap with that may be too wide.", "In r²SCAN, a gap as narrow as this crystal's is often half the real one, or less."]}, "run_times": {"this_property": ["Our DFT code, r²SCAN single point (24 atoms, 24 k-points): 14 s on 4 vCPUs (AMD EPYC).", "Our DFT code, HSE06 single point with band energies, 3 runs (24 atoms, 54 k-points): from 6.4 min (bands at 4 k-points) to 9.2 min (bands at 10 k-points) on 32 vCPUs (AMD EPYC), summing to 24 min.", "Our DFT code, HSE06 single point (24 atoms, 54 k-points): 3.9 min on 32 vCPUs (AMD EPYC).", "Our DFT code, r²SCAN single point with band energies (24 atoms, 75 k-points, bands at 4 k-points): 10 s on 16 vCPUs (AMD EPYC).", "Our DFT code, r²SCAN DFPT permittivity and Born charges with their ground state (24 atoms, 18 k-points): 14 min on 16 vCPUs (AMD EPYC).", "Our DFT code, r²SCAN DFPT Γ-point phonons with their ground state (24 atoms, 18 k-points): 1.7 h on 16 vCPUs (AMD EPYC).", "pydefect, finite-size charge corrections, 15 runs: 2 to 4 s each on 4 vCPUs (Intel Xeon), summing to 38 s.", "Its runs, timed or not, include those on the perfect crystal, and the semilocal search for the defect's structures."]}}